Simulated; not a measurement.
{"formula": "MgCO3", "space_group": "R-3c", "property": "the thermal expansion, the Grüneisen parameter, and the volume and bulk modulus when warm", "method": {"name": "quasi-harmonic phonons, starting from the crystal as relaxed in r²SCAN", "program": "The DFT code; the learned potential PET-OMAD; the learned potential PET-MAD; the learned potential PET-OMat", "settings": {"functional": "r2SCAN", "axes": false}, "run_in": "r²SCAN", "by_quantity": ["bulk modulus: r²SCAN, Reuss's bound at 300 K", "Grüneisen parameter: r²SCAN, quasi-harmonic to first order, at 300 K", "heat capacity: r²SCAN, quasi-harmonic to first order, at constant pressure, with the electrons' part, if any, at 300 K", "linear thermal expansion: r²SCAN, quasi-harmonic to first order, at 300 K; a mean over directions", "mean linear thermal expansion: r²SCAN, quasi-harmonic to first order; a mean over directions"], "in_general": "Phonons at a few wavevectors are calculated with the crystal pulled and pushed, after relaxing it in the chosen functional. Grüneisen's relation gives the expansion, at the volume of 0 K. Further anharmonicity and magnetic disorder are left out. For 50 simple crystals at 300 K, PBEsol and r²SCAN were typically 5–10% off measurement, and one time in ten a quarter off (Adachi, 2009; Corruccini and Gniewek, 1961; others). The DFT code gives the forces and stresses. Our own scripts take the compliance and the phonons by finite differences, and sum over the modes. Learned potentials, on structures that they relaxed, usually guide the choice of wavevectors and swelling.", "caveats": ["Learned potentials only chose its wavevectors and screened its stability.", "This first-order formula was chosen here over the full quasi-harmonic one because it matched measured expansions better, and this crystal may have been among those compared."]}, "caution": "Some of these results are doubtful; see the notes after them.", "structure": {"cell": {"a": 4.636, "c": 14.949}, "sites": [["Mg", "6b", 0, 0, 0], ["C", "6a", 0, 0, 0.25], ["O", "18e", 0.277, 0, 0.25]], "relaxed_in": "r²SCAN", "starting_structure": "a measured one from the Crystallography Open Database"}, "values": {"mean_linear_thermal_expansion_at_300_K_by_r²SCAN_in_10⁻⁶/K": 10.6, "mean_linear_thermal_expansion_from_300_to_1000_K_by_r²SCAN_in_10⁻⁶/K": 12.6, "mean_Grüneisen_parameter_at_300_K_by_r²SCAN": 1.3, "thermal_pressure_coefficient_at_300_K_by_r²SCAN_in_MPa/K": 3.44, "Reuss_bulk_modulus_at_300_K_by_r²SCAN_in_GPa": "105.8 (and 113.2 at 0 K without vibrations)", "heat_capacity_at_constant_pressure_at_300_K_by_r²SCAN_in_J/(K·mol_of_atoms)": 15.1, "volume_at_300_K_with_vibrations_by_r²SCAN_in_Å³_per_atom": "9.43 (and 9.28 without them)", "mean_linear_thermal_expansion_at_300_K_in_the_full_quasi-harmonic_approximation_by_r²SCAN_in_10⁻⁶/K": 11.1, "share_of_the_positive_part_of_the_expansion_at_300_K_that_modes_with_a_negative_Grüneisen_parameter_cancel_by_r²SCAN_in_%": 0}, "notes_on_the_results": {"notes": ["Thermal expansion, quasi-harmonic to first order, in the DFT code with r²SCAN. The phonons are frozen waves at one special wavevector, in a supercell of 20 atoms, with the crystal pulled and pushed by up to 0.8%. The wavevectors were chosen by the learned potentials PET-OMAD and PET-MAD, which give 10.7 and 12.6 × 10⁻⁶/K for the mean coefficient, on structures that the potentials relaxed and DFT didn't. In our tests such a set typically missed a denser one's mean coefficient by 1%, and one time in ten by 4%.", "At 300 K the mean linear coefficient is 10.6 × 10⁻⁶/K. The mean coefficient is 3.3 at 100 K, 8.4 at 200 K, 11.7 at 400 K, 12.3 at 500 K, 13.0 at 700 K, 13.4 at 1000 K and 13.6 at 1300 K, and averages 12.6 from 300 to 1000 K. The modes and the stiffness are kept as at 0 K, so a real crystal's coefficient usually rises further when hot.", "At 300 K the coefficient is the mean Grüneisen parameter, 1.30, times the heat capacity, 2.65 J/(K cm³), over three times the bulk modulus, 108.0 GPa by Reuss's bound, all at the volume that zero-point motion gives at 0 K. The first two multiply to the thermal pressure coefficient, by which the pressure rises at fixed volume: 3.44 MPa/K. The full quasi-harmonic approximation, which lets the crystal soften as it swells and here, as a simplification, takes each frequency as a straight line in the strain, gives 11.1 × 10⁻⁶/K, and in insulators tends to overshoot.", "The lowest third of the modes, at 230 cm⁻¹ on average and with 66% of their kinetic energy on O, have a Grüneisen parameter of 1.00, and add 4.1 × 10⁻⁶/K to the mean coefficient. For the middle third (420 cm⁻¹, 61% on O) those are 1.94 and 6.3, and for the highest (1143 cm⁻¹, 54% on O) 0.25 and 0.2. In our test, a finer set of wavevectors typically moved such a parameter by under 0.1, but by up to 0.4, and a frequency by up to 6%. Modes with a negative Grüneisen parameter cancel under 1% of what the rest adds.", "Zero-point motion changes the static crystal's volume by +1.17%, and warming to 300 K by a further +0.50%, which makes 9.43 Å³ per atom. That takes the bulk modulus from the static crystal's 113.2 GPa to 105.8. The heat capacity at 300 K is 15.0 J/(K·mol of atoms) at constant volume, and 15.1 at constant pressure.", "The calculated modes' frequencies follow, in cm⁻¹ at the volume of 0 K, with each one's Grüneisen parameter under an even pressure in brackets. At q = (1/2, 0, 1/2): 2 × 166 (0.65), 2 × 193 (1.40), 2 × 256 (1.09), 2 × 260 (0.91), 2 × 274 (0.92), 2 × 301 (1.73), 2 × 347 (2.55), 2 × 359 (2.00), 2 × 375 (2.31), 2 × 717 (0.35), 2 × 735 (0.38), 2 × 871 (−0.01), 2 × 1100 (0.33), 2 × 1467 (0.34), 2 × 1541 (0.34). Here q is in the reciprocal axes of the conventional cell.", "In DFT the crystal is stable at the wavevectors that were calculated, near the volume that zero-point motion gives it, and hasn't been tested elsewhere. It is stable throughout the zone in the learned potentials PET-OMAD, PET-MAD and PET-OMat, on structures that the potentials relaxed and DFT didn't. Left out are defects, melting and other changes of phase, and any anharmonicity beyond the modes' shift with strain."], "on_the_method": {"caveats": ["The wavevectors were chosen by the learned potentials PET-OMAD and PET-MAD, which give 10.7 and 12.6 × 10⁻⁶/K for the mean coefficient, on structures that the potentials relaxed and DFT didn't. In our tests such a set typically missed a denser one's mean coefficient by 1%, and one time in ten by 4%.", "For the middle third (420 cm⁻¹, 61% on O) those are 1.94 and 6.3, and for the highest (1143 cm⁻¹, 54% on O) 0.25 and 0.2. In our test, a finer set of wavevectors typically moved such a parameter by under 0.1, but by up to 0.4, and a frequency by up to 6%."]}}, "run_times": {"this_calculation": ["The learned potential PET-OMAD, relaxation, and quasi-harmonic phonons in supercells (10-atom unit cell): 36 s on 4 vCPUs (AMD EPYC).", "The learned potential PET-MAD, relaxation, and quasi-harmonic phonons in supercells (10-atom unit cell): 54 s on 4 vCPUs (AMD EPYC).", "The learned potential PET-OMat, relaxation, and quasi-harmonic phonons in supercells (10-atom unit cell): 36 s on 4 vCPUs (AMD EPYC).", "r²SCAN single point, 26 runs: from 10 s (10 atoms, 245 k-points) to 64 s (20 atoms, 60 k-points) on 4 vCPUs (Intel Xeon), summing to 16 min.", "Together these used 73 vCPU-minutes."]}}